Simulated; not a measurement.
{"formula": "Cu3PS4", "space_group": "Pmn2_1", "property": "dielectric response", "method": {"name": "r²SCAN perturbation theory, at 0 K", "program": "dft", "known_error": "In our tests against measurements, in r²SCAN, electronic permittivities over 5, in transition metals' compounds, were typically 16% too high (12 crystals), and static ones under 20 in those compounds were 13% off (10, mostly measured at room temperature)."}, "notes": ["In our tests on crystals that have gaps under 1.5 eV and no Pb or Bi, the electronic permittivity was up to 40% off.", "Our six compounds of Cu had electronic permittivities 15 to 38% too high.", "The indices and the reflectance, at normal incidence, hold well below the gap and above the vibrations, and the polarisability is by Clausius and Mossotti's relation. A single permittivity is a mean over directions, and the single index and the reflectance follow from the mean electronic permittivity. The principal indices are listed lowest first, and the birefringence is their spread.", "Tensors have x along a and y in the plane of a and b, and a Born tensor is that of the atom at its site's listed position, with a row for each direction of the field. An element's sites are numbered in the structure's order.", "The listed frequencies are harmonic, at Γ and transverse, with each degenerate set given once. Stability away from Γ wasn't calculated.", "The static permittivity is for a cell that keeps its shape, so it leaves out any part from a piezoelectric strain.", "The remaining notes are on the crystal's structure and ground state.", "r²SCAN puts Cu's and Ag's filled d levels too high, so such a compound's gap is typically 0.6 to 1.1 eV too narrow, and can close."], "values": {"static_permittivity": 9.94, "electronic_permittivity": 8.66, "ionic_permittivity": 1.28, "refractive_index": 2.94, "principal_refractive_indices": [2.912, 2.919, 2.995], "birefringence": 0.083, "reflectance_below_the_gap": 0.243, "electronic_polarisability_Å3_per_formula_unit": 23.5, "static_permittivity_tensor": [[10.1, 0, 0], [0, 9.58, 0], [0, 0, 10.2]], "electronic_permittivity_tensor": [[8.48, 0, 0], [0, 8.52, 0], [0, 0, 8.97]], "born_charges_e": [{"site": "Cu1", "mean": 0.62, "tensor": [[0.75, 0, 0], [0, 0.48, -0.09], [0, 0.07, 0.65]]}, {"site": "Cu2", "mean": 0.59, "tensor": [[0.57, 0.15, 0.15], [-0.08, 0.65, -0.05], [-0.08, 0.07, 0.55]]}, {"site": "P", "mean": 2.95, "tensor": [[3.07, 0, 0], [0, 2.62, 0.05], [0, 0.1, 3.17]]}, {"site": "S1", "mean": -1.15, "tensor": [[-0.54, 0, 0], [0, -1.95, -0.56], [0, -0.45, -0.97]]}, {"site": "S2", "mean": -1.17, "tensor": [[-0.6, 0, 0], [0, -0.77, -0.07], [0, -0.06, -2.13]]}, {"site": "S3", "mean": -1.22, "tensor": [[-1.9, 0.61, -0.35], [0.6, -0.83, 0.24], [-0.33, 0.11, -0.91]]}], "infrared_active_frequencies_cm-1": [78, 79, 85, 87, 91, 110, 112, 119, 123, 124, 135, 168, 180, 194, 205, 219, 249, 259, 266, 284, 291, 291, 292, 294, 304, 314, 324, 326, 368, 370, 452, 468, 468, 481, 497], "permittivity_that_each_adds": [0.0, 0.03, 0.01, 0.0, 0.02, 0.0, 0.0, 0.0, 0.0, 0.0, 0.0, 0.13, 0.11, 0.02, 0.03, 0.0, 0.0, 0.0, 0.0, 0.01, 0.02, 0.01, 0.01, 0.0, 0.03, 0.04, 0.01, 0.0, 0.0, 0.0, 0.32, 0.27, 0.0, 0.17, 0.04], "other_optical_frequencies_cm-1": [68, 75, 91, 112, 173, 246, 258, 298, 323, 466], "highest_polar_longitudinal_frequency_cm-1": 505}, "measured": ["Measured: highest zone-centre phonon 539 cm⁻¹ (298 K, A' mode, IR and Raman)."], "structure": {"cell": {"a": 7.219, "b": 6.291, "c": 6.039}, "sites": [["Cu", "2a", 0, 0.1514, 0], ["Cu", "4b", 0.247, 0.3248, 0.4923], ["P", "2a", 0, 0.8256, 0.5026], ["S", "2a", 0, 0.1355, 0.6231], ["S", "2a", 0, 0.8213, 0.1581], ["S", "4b", 0.2372, 0.668, 0.6182]], "relaxed_in": "r²SCAN", "starting_structure": "a measured one from the Crystallography Open Database"}, "ground_state": {"method": "r²SCAN", "program": "dft", "energy_above_hull_meV_per_atom": 0, "magnetic_order": "none"}, "notes_on_the_results": {"notes": ["Of the 1.28 that the ions add to the mean permittivity, 0.32 comes from the vibration at 452 cm⁻¹ (kinetic energy 62% P and 38% S), 0.27 from that at 468 cm⁻¹ (59% P and 41% S) and 0.17 from that at 481 cm⁻¹ (62% P and 38% S). The lowest vibration that adds 0.1 or more is at 168 cm⁻¹ (46% Cu, 37% S and 16% P), and adds 0.13. The polar vibrations' mean frequency, weighted by what each adds and taken over inverse squares, is 290 cm⁻¹. That leaves out those under 123 cm⁻¹, which together add only 0.06.", "The lowest optical vibration's kinetic energy is 79% Cu and 20% S, and the highest one's 65% P and 35% S."]}, "run_times": {"this_property": ["r²SCAN DFPT Γ-point phonons, permittivity and Born charges with their ground state (16 atoms, 96 k-points, 800-point k-mesh for the field's response in a reduced basis): 28 min on 16 vCPUs (Intel Xeon)."]}}